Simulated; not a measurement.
{"formula": "Bi2MnSe4", "space_group": "Fd-3m", "property": "refractive index and optical absorption", "method": {"name": "r²SCAN+rVV10 by independent particles, moved to HSE06's gap, without excitons, local fields, phonons or spin–orbit coupling", "program": "dft", "known_error": "We have no test on magnets, and in our tests on 54 other crystals with direct gaps over 1.2 eV, it missed the refractive index measured below the gap by 3% on average."}, "notes": ["In a magnet one shift for all transitions is crude, and those within an ion's own shell, which colour many such crystals, are missing. If p, d or f levels of Bi form a band edge, spin–orbit coupling mixes them, which can brighten a weak or forbidden transition, though not one that parity forbids.", "The onsets share the error of HSE06's gap. In our tests on 44 magnetic insulators of 3d metals, HSE06 missed the measured gap, mostly an edge of absorption, by 0.7 eV on average, and was usually too wide.", "The remaining notes are on the crystal's structure and ground state.", "Without spin–orbit coupling, the gap in r²SCAN+rVV10 of a compound of Pb, Bi or Po can be far wider than the real one, as it is in PbTe and Bi₂Te₃.", "With spin–orbit coupling a gap in r²SCAN+rVV10 is usually too narrow, so it needn't be nearer the real one than the gap without.", "r²SCAN+rVV10 can choose the wrong magnetic order, or give one to a crystal that really has none."], "caution": "Some of these results are doubtful; see the notes after them.", "values": {"refractive_index_at_long_wavelengths": 3.33, "electronic_permittivity": 11.1, "refractive_index_at_589_nm": 4.12, "abbe_number": null, "onset_of_direct_absorption_at_1_per_μm_eV": 2.25, "onset_above_band_gap_eV": 0.47, "onset_of_direct_absorption_at_10_per_μm_eV": 2.43, "direct_absorption_at_589_nm_per_μm": 0, "efficiency_of_an_ideal_solar_cell_0.5_μm_thick_by_direct_absorption_percent": 13.0}, "structure": {"origin_choice": 2, "cell": {"a": 11.712}, "sites": [["Bi", "16c", 0, 0, 0], ["Mn", "8b", 0.375, 0.375, 0.375], ["Se", "32e", 0.25, 0.25, 0.25]], "relaxed_in": "r²SCAN+rVV10", "starting_structure": "a calculated one from the Alexandria database"}, "ground_state": {"method": "r²SCAN+rVV10", "program": "dft", "energy_above_hull_meV_per_atom": 51, "magnetic_order": "antiferromagnetic"}, "notes_on_the_results": {"notes": ["Every transition is moved up by 0.39 eV, which makes the least direct gap 2.24 eV, as in HSE06. The band gap in HSE06 is 1.78 eV, and without phonons nothing is absorbed between the two.", "The transition across r²SCAN+rVV10's least direct gap, at L, is weak: its Kane energy 2|p|²/m is 0.66 eV, as a mean over polarisations. The first transition at that point whose mean Kane energy is 1 eV or more lies 0.19 eV higher.", "Up to 9 eV, the mean ε₂, smoothed by 0.1 eV, has peaks of 27 at 3.9 eV and 3.2 at 7.3 eV.", "The index rises by 0.8167 from 656 to 486 nm, for an Abbe number of 3.8, which doesn't count, since the crystal absorbs at or near those wavelengths.", "Sunlight (AM1.5G) offers 20.1 mA/cm² above the band gap of 1.78 eV, of which a film 500 nm thick on a mirror, with no reflection at its front, absorbs 9.6 by direct transitions. With only the radiative loss of a perfect absorber with that gap, a film's efficiency would be 13.0%. With so indirect a gap a real film also absorbs with a phonon's help, as silicon does, and could be far more efficient.", "Spin–orbit coupling, which is left out, narrows the band gap by an estimated 0.41 eV, and may move the onsets by as much. The absorption at 589 nm could then be much stronger. A solar cell's efficiency could be far from this one.", "The remaining notes are on the crystal's structure and ground state.", "Another structure of this formula, one from the Materials Project in space group C2/m, lies 50 meV per atom below the crystal."]}, "run_times": {"this_property": ["HSE06 single point with band energies (14 atoms, 16 k-points, bands at 3 k-points, spin-polarised): 1.7 min on 16 vCPUs (Intel Xeon).", "PBEsol+U single point (14 atoms, 2×2×2 k-mesh, spin-polarised): 9 s on 4 vCPUs (Intel Xeon).", "HSE06 single point (14 atoms, 16 k-points, spin-polarised): 25 s on 16 vCPUs (AMD EPYC).", "r²SCAN+rVV10 single point with independent-particle optics (14 atoms, 5×5×5 k-mesh, 191 bands, k·p interpolation between the k-points, spin-polarised): 2.6 min on 4 vCPUs (Intel Xeon).", "r²SCAN+rVV10 single point with independent-particle optics (14 atoms, 5×5×5 k-mesh, 1 k-point for the optics, 37 empty bands, spin-polarised): 95 s on 16 vCPUs (Intel Xeon).", "Together these used 70 vCPU-minutes."]}}